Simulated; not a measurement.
{"formula": "Li2CeNpS4", "space_group": "P2/m", "property": "a calculation that gave no result", "of": {"calculation": "the spins' linear response", "settings": {"transition": "Néel", "functional": "r2SCAN"}}, "method": {"name": "the spins' linear response, for the crystal as relaxed in r²SCAN", "program": "dft"}, "notes": ["The remaining notes are on the crystal's structure and ground state.", "r²SCAN leaves the 4f electron of trivalent Ce at the Fermi level, which can make an insulator a metal. A partly filled 4f shell has several states in r²SCAN, and a calculation can end in one that is up to 0.1 eV per atom above the lowest.", "A partly filled 5f shell has several states in r²SCAN, and a calculation can end in one that is up to 0.1 eV per atom above the lowest, with another gap and another ranking of the magnetic orders.", "The ground state's moments on neptunium are the spins alone, without the orbital moments that spin–orbit coupling brings. The real moments on neptunium, and their order, may be quite different, or they may vanish.", "r²SCAN puts the filled 5f levels of neptunium too high and the empty ones too low, so the real gap may be much wider than r²SCAN's.", "r²SCAN can choose the wrong magnetic order, or give one to a crystal that really has none."], "structure": {"cell": {"a": 6.624, "b": 4.069, "c": 7.046, "beta": 110.7}, "sites": [["Li", "1a", 0, 0, 0], ["Li", "1f", 0, 0.5, 0.5], ["Ce", "1e", 0.5, 0.5, 0], ["Np", "1g", 0.5, 0, 0.5], ["S", "2m", 0.2438, 0, 0.7448], ["S", "2n", 0.2457, 0.5, 0.2521]], "relaxed_in": "r²SCAN", "starting_structure": "a calculated one from the Alexandria database"}, "ground_state": {"method": "r²SCAN", "program": "dft", "energy_above_hull_meV_per_atom": 37, "magnetic_order": "antiferromagnetic"}, "notes_on_the_results": {"notes": ["The calculation in r²SCAN gave no ordering temperature. In this calculation the order doesn't hold, since some of its spins turn over or die, so there are no values."]}, "run_times": {"this_calculation": ["r²SCAN single point (16 atoms, 40 k-points, spin-polarised, light settings): 27 min on 4 vCPUs (Intel Xeon)."]}}